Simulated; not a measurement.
{"formula": "La4Ni3O8", "space_group": "I4/mmm", "property": "pair of antisites", "of": {"defect": "La and Ni on each other's sites", "ends_as": "another defect, in which an exchanged atom lies far from the site that it was given", "charge": 0}, "method": {"name": "r²SCAN+U (U = 2.4 eV on Ni) supercell, relaxed in a fixed cell", "program": "dft", "known_error": "It wasn't checked against measurement; in our tests larger cells changed it by up to 0.52 eV, and may change it by more where the two atoms aren't neighbours or leave their sites."}, "notes": ["Two nearby atoms of unlike elements, from among La and Ni, were exchanged in an antiferromagnetic supercell of 120 atoms that repeats every 11.4 Å, and all atoms were relaxed in the fixed cell.", "Only the neutral defect was calculated, though in a crystal with a gap a charged one may cost less.", "An element's sites are numbered in the order in which the structure lists them.", "The remaining notes are on the crystal's structure and ground state.", "In our tests on oxides, the gap in r²SCAN with a U missed measured ones by 0.5 eV on average, and was about as often too wide as too narrow.", "r²SCAN+U can choose the wrong magnetic order, or give one to a crystal that really has none."], "caution": "Some of these results are doubtful; see the notes after them.", "structure": {"cell": {"a": 4.026, "c": 25.648}, "sites": [["La", "4e", 0, 0, 0.2993], ["La", "4e", 0, 0, 0.4339], ["Ni", "2a", 0, 0, 0], ["Ni", "4e", 0, 0, 0.1196], ["O", "4c", 0, 0.5, 0], ["O", "4d", 0, 0.5, 0.25], ["O", "8g", 0, 0.5, 0.1252]], "relaxed_in": "r²SCAN+U (U = 2.4 eV on Ni)", "starting_structure": "a measured one from the Crystallography Open Database"}, "values": {"energy_to_exchange_two_nearby_atoms_eV": 2.68}, "ground_state": {"method": "r²SCAN+U", "program": "dft", "energy_above_hull_meV_per_atom": 122, "magnetic_order": "antiferromagnetic"}, "notes_on_the_results": {"notes": ["The cheapest pair is La1–Ni2 (3.53 Å), whose exchange takes 2.68 eV.", "The exchanged Ni ends 1.0 Å and the exchanged La ends 1.2 Å from the site that it was given, so the energy is that of what the swap turns into, and not of a plain pair of antisites. The distances that shorten by 0.4 Å or more, to under 3.6 Å, are 1 La–La from 4.61 to 3.53 Å, 2 La–O from 3.90 to 2.67 Å, 3 La–Ni from 3.81 to 3.24 Å, 1 La–Ni from 3.81 to 3.34 Å, 2 Ni–O from 2.38 to 1.95 Å, 2 La–O from 3.90 to 3.09 Å and 1 more, which may include new bonds. In all, 1 Ni and 1 La move by 1.0 to 1.2 Å.", "The exchanged atoms' moments: Ni +1.6 μB, against +1.3 on its own site. Each is counted in a sphere whose size follows the atom's shortest bond, so part of a change can come from that. The crystal's gap in r²SCAN+U is 0.96 eV, and the swap leaves 1.0 electrons in it, about 0.5 eV above the valence band.", "With a U, electrons can settle in several states. Those beside the swap weren't fully searched, and no start moved an electron between atoms, so a lower state may have been missed.", "A learned potential (PET-OMat) gave DFT its first guesses, and found no other low minimum by pushing the atoms around this pair, leaving aside any in which it goes back. Also relaxed: La2–Ni2 (3.16 Å), 0.42 eV higher. Further pairs were relaxed only with that potential, which puts La2–Ni1 (3.31 Å) and La1–Ni1 (5.88 Å) higher, though it can misrank them.", "The remaining notes are on the crystal's structure and ground state.", "The lowest calculated mixture of competing phases rests on the fitted energy of Ni, with which that metal's compounds are usually off by 0.1 eV for each of its atoms, and seldom by over 0.3. Alloys and other metal-rich compounds of Ni are left out in r²SCAN+U, and one of them might lower the mixture."]}, "run_times": {"this_property": ["The learned potential PET-OMat, relaxations of a supercell with an antisite pair (120 atoms, 4 defect positions): 1.7 min on 16 vCPUs (AMD EPYC).", "r²SCAN+U relaxation in a fixed cell, 2 runs (120 atoms, 8 k-points, spin-polarised): 7.4 min (9 steps) and 10 min (7 steps) on 16 vCPUs (AMD EPYC).", "r²SCAN+U single point, 3 runs (120 atoms, spin-polarised): from 4.1 min (8 k-points) to 9.8 min (30 k-points) on 16 vCPUs (AMD EPYC), summing to 19 min.", "r²SCAN+U single point, 2 runs (30 atoms, spin-polarised): 2.0 min (120 k-points) and 3.0 min (32 k-points) on 4 vCPUs (Intel Xeon).", "r²SCAN+U relaxation in a fixed cell (120 atoms, 8 k-points, spin-polarised, 6 steps): 4.6 min on 16 vCPUs (AMD EPYC).", "Together these used 12 vCPU-hours.", "Its runs, timed or not, include those on the perfect crystal."]}}